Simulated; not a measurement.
{"formula": "Li4Ho3TmS8", "space_group": "R-3m", "property": "band gap", "method": {"name": "HSE06, without phonons or spin–orbit coupling", "program": "our DFT code", "known_error": "In our tests on six semiconductors with 4f electrons in the core, HSE06's gap was narrower than the measured one, mostly an edge of absorption, by 0.35 eV on average and by up to 0.6."}, "notes": ["Whether the gap is direct is left open, since the calculated cell is nearly 4 copies of a smaller one, whose bands it folds together.", "Real 4f levels can lie within the gap, and absorb light below it.", "The remaining notes are on the crystal's structure and ground state.", "Ho and Tm are calculated as trivalent, with their 4f electrons held in the core, so those moments and levels are left out. Their PAW files are pslibrary's, regenerated with an added f projector that was set by agreement with VASP.", "Tm's empty 4f level may really lie below the conduction band, and narrow the gap."], "structure": {"cell": {"a": 7.748, "c": 18.477}, "sites": [["Li", "3a", 0, 0, 0], ["Li", "9e", 0.5, 0, 0], ["Ho", "9d", 0.5, 0, 0.5], ["Tm", "3b", 0, 0, 0.5], ["S", "6c", 0, 0, 0.2496], ["S", "18h", 0.1656, 0.8344, 0.5826]], "relaxed_in": "r²SCAN", "starting_structure": "a calculated one from the Alexandria database"}, "values": {"band_gap_eV": 2.89, "gap_type": null, "least_direct_gap_eV": null}, "ground_state": {"method": "r²SCAN", "program": "our DFT code", "energy_above_hull_meV_per_atom": 0, "band_gap_eV": 2.38, "magnetic_order_without_4f_moments": "none"}, "run_times": {"this_property": ["Our DFT code, HSE06 single point with band energies (16 atoms, 3×3×3 k-mesh, bands at 3 k-points): 46 s on 16 vCPUs (AMD EPYC)."]}}